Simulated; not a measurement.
{"formula": "K3In5Se8", "space_group": "P422", "property": "relaxed structure and formation energy", "method": {"name": "r²SCAN+rVV10", "program": "dft"}, "notes": ["A learned potential took the relaxation's first steps, and DFT finished it. No distortion of lower symmetry was looked for, except any that an order of spins or orbitals brings, so the crystal may be unstable against one.", "The hull is built from a list of measured and predicted phases of these elements, in the same method. Most of those were relaxed by a learned potential and then loosely by DFT, which in a few left the potential's cell as it was.", "A label such as K1 counts that element's sites, in the structure's order.", "The formation energy is relative to bcc K, fcc In and trigonal Se.", "Our list of phases has no other structure of this formula, so none was compared.", "The gap in r²SCAN+rVV10 is typically 20 to 30% too narrow, by our tests."], "structure": {"cell": {"a": 8.013, "c": 6.902}, "sites": [["K", "1a", 0, 0, 0], ["K", "1b", 0, 0, 0.5], ["K", "1c", 0.5, 0.5, 0], ["In", "1d", 0.5, 0.5, 0.5], ["In", "2e", 0.5, 0, 0], ["In", "2f", 0.5, 0, 0.5], ["Se", "8p", 0.1743, 0.3267, 0.7495]], "relaxed_in": "r²SCAN+rVV10", "before_relaxation": {"source": "a calculated one, made by putting other elements into a structure from the Materials Project or the Crystallography Open Database and relaxing it with the learned potential PET-OMat", "space_group": "P422", "cell": {"a": 8.241, "c": 7.035}, "sites": [["K", "1a", 0, 0, 0], ["K", "1b", 0, 0, 0.5], ["K", "1c", 0.5, 0.5, 0], ["In", "1d", 0.5, 0.5, 0.5], ["In", "2e", 0.5, 0, 0], ["In", "2f", 0.5, 0, 0.5], ["Se", "8p", 0.171, 0.33, 0.7493]]}}, "values": {"formation_energy_eV_per_atom": -0.969, "energy_above_hull_meV_per_atom": 26, "cohesive_energy_eV_per_atom": 3.32, "band_gap_eV": 2.06, "gap_is_direct": false, "least_direct_gap_eV": 2.09, "density_g_per_cm3": 4.96, "volume_Å3_per_atom": 27.7, "magnetic_order": "none", "dimensions_of_bonding": 3, "is_polar": false, "nearest_neighbours_Å": {"In–Se": 2.62, "K–Se": 3.42}, "neighbours": {"K1": "8 Se at 3.43 Å and 2 K at 3.45 Å [KSe₈ square antiprism]", "K2": "8 Se at 3.43 Å [KSe₈ square antiprism]", "K3": "8 Se at 3.42 Å and 2 In at 3.45 Å [KSe₈ square antiprism]", "In1": "8 Se at 3.42 Å and 2 K at 3.45 Å [InSe₈ square antiprism]", "In2 and In3": "4 Se at 2.62 Å [InSe₄ tetrahedron, angles 97 to 116°]", "Se": "3 In (2 at 2.62 and 1 at 3.42 Å, the nearest two 82° apart) and 3 K (1 at 3.42 and 2 at 3.43 Å)"}, "shortest_distances_of_other_pairs_Å": {"In–In": 3.45}, "lowest_mixture_of_other_formulas": [{"formula": "KInSe2", "space_group": "I4/mcm", "share_of_atoms": 0.75, "formation_energy_eV_per_atom": -1.109, "structure_is_by_analogy": true}, {"formula": "InSe", "space_group": "R3m", "share_of_atoms": 0.25, "formation_energy_eV_per_atom": -0.654, "structure_is_from": "the Materials Project"}], "energy_above_that_mixture_meV_per_atom": 26}, "notes_on_the_results": {"notes": ["Through its 8 Se, In1 shares edges with 4 In, and corners with 8 In. Through its 4 Se, In2 shares edges with 2 In, and corners with 4 In (In–Se–In 122°). Through its 4 Se, In3 shares edges with 4 In. That count leaves out K.", "The KInSe₂ in the mixture lies 14 meV per atom below a measured form, which is in space group C2/c (COD 1526917).", "No moments survive from a start with parallel spins.", "The band gap is indirect, from X to a point near k = (0.48, 0.48, 0.26). The least direct gap lies at a point near k = (0.48, 0.48, 0.24). Here k is in the reciprocal axes of the conventional cell."], "on_the_method": {"known_error": "On compounds with a large volume per atom in our tests, it missed measured formation enthalpies by 0.06 eV per atom and volumes by 1.7% on average. Its competing phases and elements may have used any of our builds. Put on one zero, their energies agreed within 0.13 meV per atom in nine of ten, but about one magnetic run in fifty ended in another state."}}, "run_times": {"relaxation_and_ground_state": ["The learned potential PET-MAD, first guess at the structure, which DFT may not use (16 atoms): 15 s on 4 vCPUs (AMD EPYC).", "r²SCAN+rVV10 single point, 2 runs (16 atoms): 24 s (96 k-points) and 31 s (24 k-points, spin-polarised) on 4 vCPUs (Intel Xeon).", "r²SCAN+rVV10 relaxation (16 atoms, 24 k-points, 6 steps): 38 s on 4 vCPUs (Intel Xeon).", "r²SCAN+rVV10 single point with band energies, 3 runs (16 atoms, 24 k-points): from 14 s (bands at 36 k-points) to 55 s (bands at 53 k-points) on 16 vCPUs (Intel Xeon), summing to 1.9 min.", "Together these used 37 vCPU-minutes."]}}